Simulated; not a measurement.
{"formula": "Sr2Zn5Si3", "space_group": "P4mm", "property": "Bader charges", "method": {"name": "r²SCAN, with Bader's analysis of the density", "program": "our DFT code", "known_error": "In our tests on over 100 crystals, our DFT code's and VASP's mean charges of an element differed by 0.01 e in the median, and by about 0.3 e at most, in perchlorates, where our DFT code's match a calculation with all the electrons."}, "notes": ["Sites are numbered by element in the order of the structure's list, and are given only where an element's atoms differ by 0.05 e or more.", "A Bader charge is not an oxidation state: in a salt it's usually smaller, and in an alloy it also counts how the atoms share the space.", "Our own script averages the atoms' charges, and gives any maximum of the density on a bond between two like atoms of a non-metal or metalloid to those atoms.", "Electrons between the atoms, as in an electride, count as an atom's unless the density has a maximum there."], "values": {"mean_charges_e": {"Sr": 1.36, "Zn": -0.06, "Si": -0.8}, "charges_of_unlike_sites_e": {"Zn1": -0.33, "Zn2": 0.08, "Zn3": -0.07, "Si1": -0.88, "Si2": -0.8, "Si3": -0.72}, "mean_basin_volumes_Å3": {"Sr": 18.1, "Zn": 17.3, "Si": 22.7}}, "structure": {"cell": {"a": 4.244, "c": 10.594}, "sites": [["Sr", "1a", 0, 0, 0], ["Sr", "1b", 0.5, 0.5, 0.4931], ["Zn", "1a", 0, 0, 0.6123], ["Zn", "2c", 0.5, 0, 0.2447], ["Zn", "2c", 0.5, 0, 0.7501], ["Si", "1a", 0, 0, 0.3778], ["Si", "1b", 0.5, 0.5, 0.1116], ["Si", "1b", 0.5, 0.5, 0.8832]], "relaxed_in": "r²SCAN", "starting_structure": "a calculated one from the Materials Project"}, "ground_state": {"method": "r²SCAN", "program": "our DFT code", "energy_above_hull_meV_per_atom": 4, "magnetic_order": "none"}, "run_times": {"this_property": ["Our DFT code, r²SCAN single point with Bader charges (10 atoms, 432 k-points): 29 s on 4 vCPUs (AMD EPYC)."]}}